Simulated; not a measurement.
{"formula": "AgAl3As2Se2", "space_group": "P-4m2", "property": "point defect", "of": {"defect": "C on As's site"}, "method": {"name": "r²SCAN supercell at one k-point, searched from several starting structures in PBEsol, corrected for its size, and set against HSE06's band edges", "program": "VASP 6.6.1, with our DFT code for the band edges and the permittivity, and pydefect 0.10.1 for the correction", "known_error": "Twenty-four acceptors' levels were 0.26 eV from measured ones on average, and mostly too deep; formation energies were 0.5 eV off for Schottky and Frenkel pairs, nearly all in halides, and a like calculation of neutral oxygen vacancies was 0.8 eV off."}, "notes": ["Charges from +1 to −1 were calculated, in a supercell of 64 atoms whose images lie 11.3 Å apart. There, at one mean-value k-point, away from Γ, VASP relaxed seven defect structures with PBEsol, and then, with r²SCAN, the best at each charge that the defect held. A relaxation stops, often at its first step in the second functional, once it is predicted to gain under 4 meV more in the first or 8 meV in the second, and that gain is counted. One that runs out of steps may have up to 50 meV left. The size correction (after Kumagai and Oba) uses a static permittivity of 8.9 to 9.4 by axis.", "Only the nearest neighbours are listed, so longer bonds may be left out.", "The remaining notes are on the crystal's structure and ground state.", "r²SCAN puts Cu's and Ag's filled d levels too high, so such a compound's gap is typically 0.6 to 1.1 eV too narrow, and can close."], "values": {"host_band_gap_eV": 2.06, "stable_charges": [0, -1], "transition_levels": [{"charges": "0/-1", "above_valence_band_eV": 0.14, "below_conduction_band_eV": 1.92, "kind": "shallow acceptor"}], "formation_energy_with_fermi_level_at_valence_band_top_eV": {"0": 2.42, "-1": 2.56}, "formation_energy_with_fermi_level_in_mid_gap_eV": 1.53, "growth_for_these_energies": {"favours_the_defect": "most", "chemical_potentials_from_elements_at_0_K_eV": {"C": 0.0, "As": -0.08}, "in_equilibrium_with": ["the phases into which the crystal would decompose, in its place", "elemental Ag", "elemental C", "solid AlAs from the Materials Project", "solid AgAlSe₂ from the Materials Project", "solid Al₂Se₃ from the Materials Project"]}}, "structure": {"cell": {"a": 3.989, "c": 11.963}, "sites": [["Ag", "1a", 0, 0, 0], ["Al", "1d", 0, 0, 0.5], ["Al", "2f", 0.5, 0.5, 0.2622], ["As", "2g", 0, 0.5, 0.3806], ["Se", "2g", 0, 0.5, 0.8536]], "relaxed_in": "r²SCAN", "starting_structure": "a calculated one, made by putting other elements into a structure from the Materials Project or the Crystallography Open Database and relaxing it with the learned potential PET-OMat"}, "ground_state": {"method": "r²SCAN", "program": "our DFT code", "energy_above_hull_meV_per_atom": 18, "magnetic_order": "none"}, "notes_on_the_results": {"notes": ["Aligned by the mean electrostatic potential, HSE06's valence-band top lies 0.34 eV below r²SCAN's, and its conduction-band bottom 0.07 eV above r²SCAN's, whose gap is 1.64 eV with the supercell's settings. Unless it is said below, a deep level stays put while those edges move, so its depth changes by that edge's shift.", "The level (0/−1) is shallow: no deeper state of its hole was found by a search that began in PBEsol, and a hydrogen-like model with a calculated band mass of 0.86 free-electron masses binds it by roughly 0.14 eV.", "At a charge of −1, it has 4 Al at 2.00 Å, where As had 4 Al at 2.45 Å.", "These energies put the crystal 18 meV per atom above its competing phases of other formulas, which is within the functional's error, so it is taken as level with them, which narrows the chemical potentials' range or fixes them."]}, "run_times": {"this_property": ["Our DFT code, r²SCAN single point (8 atoms, 50 k-points): 8 s on 4 vCPUs (AMD EPYC).", "Our DFT code, HSE06 single point with band energies (8 atoms, 50 k-points, bands at 2 k-points): 29 s on 16 vCPUs (AMD EPYC).", "Our DFT code, r²SCAN single point with band energies (8 atoms, 150 k-points, bands at 4 k-points): 11 s on 4 vCPUs (AMD EPYC).", "Our DFT code, r²SCAN DFPT Γ-point phonons, permittivity and Born charges with their ground state (8 atoms, 100 k-points, further k-points of its own for the field's response): 30 s on 16 vCPUs (AMD EPYC).", "pydefect, finite-size charge corrections, 6 runs: 2 to 3 s each on 4 vCPUs, summing to 14 s.", "Its runs, timed or not, include those on the perfect crystal, and any on an element, but not those behind its hull of competing phases."]}}